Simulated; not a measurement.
{"what": "Modifying a surface, as before an etch: added S, on bare Ag(111)", "coverage": "1 S atom in the cell, which is 1.2 per nm², or 1/12 for each (1×1) cell of the unreconstructed face", "series": "The coverage changes, through 1, 3, 4, 6, 9 and 12 in the cell.", "method": "Plane-wave PAW DFT in our DFT code, with a smooth cutoff centred on 570 eV, a shifted 4×4 mesh, a dipole correction, and Gaussian smearing of 0.2 eV, extrapolated to zero. Slabs and gases were relaxed in r²SCAN+rVV10. RPBE and rev-vdW-DF2 are single points on the r²SCAN+rVV10 structures and lattice, and of those only rev-vdW-DF2 has dispersion. The cell keeps the untreated lattice, so a modified layer can be strained. Energies have no zero-point, thermal or spin–orbit terms, and none is a barrier. Each slab's energy had a search for lower electronic states, spin-polarised ones included. Each gas is the lowest of a few shapes, in each functional's own lowest spin, which needn't be the measured ground state.", "starting_surface": "Ag₆₀, over 86.3 Å². The slab was cut from the bulk crystal, with 5 atomic layers. The lowest 2 are held at the bulk's places.", "search": "Basin hopping with short anneals, on the learned potentials PET-MAD-XS and PET-MAD-S (1.6), which have no spin, tried 7,374 structures, with the added atoms on the surface, in its bonds and beneath it. The lowest structures with other added elements were also tried here, first on a learned potential. The surface's own atoms could move, but none was added or lost. A structure didn't count if a molecule had come off, if two like added atoms had bonded, if one lay among the held atoms, or if it stood over 6 Å above the starting top. DFT calculated 3 of them and relaxed 2, with PET-MAD-S choosing the optimiser's steps. DFT ranked them without spin, apart from the few that had a search for lower states. The lowest in this cell needn't be the real surface's form, nor one that it can reach.", "known_errors": "This kind's check against measurements passed for structures, and missed for energies and levels. In r²SCAN+rVV10, 25 bond lengths of adatoms on metals, Si and Ge were off by a mean 1.3% (0.03 Å), and the commonest site was right in all 30 layers, though for I on Ni(100) the lowest structure was a rebuilt one, and not the measured overlayer. It overbound H, O, Cl and I on metals by a mean 12% of the bond to the free atom (0.41 eV in 14 cases, against a mark of 8%), and by 28% in the four with a halogen. On those 14, rev-vdW-DF2 erred by 12% and RPBE by 5%. They take the lowest calculated coverage, which can be below the measured one. In r²SCAN+rVV10, eight changes of a work function, ionisation energy or electron affinity were off by a mean 38% (0.51 eV, against a mark of 25%), and 11 of 12 measured signs were right. The largest error was 87% (2.6 eV), for O on diamond, where the search found a rebuilt layer that the real surface needn't have. Against nine measured enthalpies of reactions among main-group gases, the bare electronic energies were off by a mean 2% (0.16 eV) in r²SCAN+rVV10, 8% in RPBE, 5% in rev-vdW-DF2 and 2% in HSE06. Against four of tungsten's fluorides, which also lack spin–orbit coupling, r²SCAN+rVV10 overbound by a mean 7% (0.9 eV). Removal energies haven't been checked against measurements, and aren't etch rates. They can jump by several eV between coverages, with how well the hole heals. Of about 1,600 whose remaining atoms another calculation also reached, a fifth were over 10% lower with the rest in its lowest known form. RPBE's removal energies can be far below the others'. In one test each on Si, TiN and HfO₂, relaxing the slabs in RPBE at its own volume raised them by 1, 5 and 19% (up to 0.65 eV), which closed under a fifth of that difference. A second search, twice as hard and from another seed, ended over 0.05 eV a cell above or below the first in 3 of 78 plain overlayers, and in 33 of 76 rebuilt layers. Those 33 differed by a median 3% of the mean reaction energy (0.04 eV), and four by over 10%. On the same structures and one k-point, VASP differed from our DFT code by a mean 0.7% in both 173 reaction energies (0.01 eV) and 100 removal energies (0.03 eV). ", "lowest_structure_in_r²SCAN+rVV10": "The added atoms lie on the surface, and break none of its back bonds.", "reaction_energies_eV (negative is downhill)": [{"reaction": "1/2 S₂(g) → S(surface)", "mean_from_the_starting_surface": {"r²SCAN+rVV10": -1.5, "rev-vdW-DF2": -1.25}}, {"reaction": "S(g) → S(surface)", "mean_from_the_starting_surface": {"r²SCAN+rVV10": -3.93, "rev-vdW-DF2": -3.71}}, {"reaction": "H₂S(g) → S(surface) + H₂(g)", "mean_from_the_starting_surface": {"r²SCAN+rVV10": -0.69, "rev-vdW-DF2": -0.49}}], "taking_off_an_atom": {"about": "The energy to take one atom of the surface into the gas, alone or with ligands from within 5 Å. PET-MAD-S ranked up to 12 unlike atoms that have enough within that reach, mostly with only their own and the nearest others, and DFT relaxed what the easiest of those left behind. That had no further search, so each value is an upper bound on its reaction's energy in this cell. A lone atom was taken from a modified site. Bonds and moves are net changes, since a like atom can drop into the hole. Only these products were tried.", "from_this_surface": [{"leaves_as": "Ag(g)", "its_unpaired_electrons_in_r²SCAN+rVV10": 1, "energy_eV": {"r²SCAN+rVV10": 3.46, "RPBE": 2.2, "rev-vdW-DF2": 3.01}, "methods_on_the_sign": "they agree", "bonds_cut": {"Ag–Ag": 9, "Ag–S": 1}, "net_bonds_gained_by_the_rest": {"Ag–S": 7}, "atoms_tried": 1, "largest_move_of_the_rest_Å": 2.3}], "from_the_starting_surface": [{"leaves_as": "Ag(g)", "its_unpaired_electrons_in_r²SCAN+rVV10": 1, "energy_eV": {"r²SCAN+rVV10": 3.88, "RPBE": 2.57, "rev-vdW-DF2": 3.41}, "methods_on_the_sign": "they agree", "bonds_cut": {"Ag–Ag": 9}, "atoms_tried": 1, "largest_move_of_the_rest_Å": 0.06}]}, "the_modified_layer": {"about": "All in r²SCAN+rVV10, as means over each group. For the surface's own atoms, two numbers are the values before and after the modification. Bonds are judged by distance. A back bond joins two of the starting surface's atoms, other than H and terminal groups, and counts as broken once it's 25% longer or another atom has gone into it. ICOHP (more negative for a stronger covalent bond, and not a bond energy) and the bond order ICOBI come from our DFT code's own, still provisional projection, and compare only between bonds of the same elements. Bader's charges are left out where their basins are in doubt. Löwdin's depend on the projection, and show only trends.", "added_atoms": [{"atoms": "1 S, bonded to 3 Ag, in an fcc hollow", "height_over_those_Å": 1.67, "Bader_charge_e": -0.61, "Löwdin_charge_e": -0.75, "S–Ag": {"length_Å": 2.44, "ICOHP_eV": -1.93, "ICOBI": 0.34}}], "lowest_and_highest_added_atom_over_the_starting_top_Å": [1.7, 1.7], "mean_distance_to_the_nearest_like_added_atom_Å": {"S": 9.99}, "the_surface's_atoms": [{"atoms": "3 Ag, bonded to 1 S of the added atoms", "rise_Å": 0.03, "Bader_charge_e": [-0.02, 0.11], "change_of_Löwdin_charge_e": 0.2, "back_bonds_an_atom": {"before": 9.0, "kept": 9.0}, "kept_back_bonds": {"to": "Ag", "length_Å": [2.881, 2.919], "ICOHP_eV": [-0.62, -0.55], "ICOBI": [0.099, 0.083]}}], "broken_back_bonds_in_the_cell": 0}, "levels_eV": {"work_function_before_and_after": {"r²SCAN+rVV10": [4.5, 4.98], "RPBE": [4.26, 4.72], "rev-vdW-DF2": [4.74, 5.14]}, "its_change": {"r²SCAN+rVV10": 0.47, "RPBE": 0.46, "rev-vdW-DF2": 0.4}}, "other_structures": {"others_that_r²SCAN+rVV10_relaxed_to_within_0.01_to_0.2_eV_a_cell": 1, "some_with_other_sites_or_bonds (which needn't be the next lowest)": [{"r²SCAN+rVV10_energy_above_this_one_eV_a_cell": 0.07, "added_atoms": "1 S bonded to 3 Ag, in an hcp hollow. Broken bonds of the surface's own: 0."}]}, "structure": {"about": "Relaxed in r²SCAN+rVV10, in Cartesian Å, and without its 36 deepest atoms.", "cell": [[9.985, 0.0, 0.0], [-4.993, 8.648, 0.0], [0.0, 0.0, 29.0]], "added": ["S 4.97 5.74 13.09"], "others": ["Ag -3.23 5.75 11.42", "Ag 4.09 7.28 11.42", "Ag 4.09 4.20 11.42", "Ag -3.34 8.63 11.36", "Ag 1.65 5.74 11.36", "Ag 6.65 2.86 11.36", "Ag 1.63 2.83 11.36", "Ag 4.14 1.38 11.36", "Ag 9.13 1.46 11.36", "Ag -0.81 7.19 11.36", "Ag 6.62 0.01 11.36", "Ag -0.81 4.30 11.36", "Ag -1.69 5.74 9.05", "Ag 3.32 8.61 9.05", "Ag 3.32 2.87 9.05", "Ag 3.33 5.74 9.04", "Ag 5.81 4.31 9.04", "Ag 5.81 7.18 9.04", "Ag 0.81 1.41 9.02", "Ag -1.68 8.62 9.02", "Ag 0.83 7.18 9.02", "Ag 8.30 2.87 9.02", "Ag 0.83 4.31 9.02", "Ag 5.81 1.43 9.02"]}, "run_times": ["r²SCAN+rVV10 relaxation of the starting surface in our DFT code, with other functionals' single points (60 atoms): 1,035 s on 16 vCPUs (AMD EPYC).", "r²SCAN+rVV10 relaxations of a gas in our DFT code, with other functionals' single points, 5 runs (1 to 3 atoms): 29 to 671 s each on 8 vCPUs (AMD EPYC).", "relaxations with the treatment undone, on the learned potential PET-MAD-S (1.6): 21 s on 32 vCPUs (AMD EPYC).", "r²SCAN+rVV10 relaxations of the surfaces that products leave behind, in our DFT code, with other functionals' single points, 2 runs (59 to 60 atoms): 558 to 1,062 s each on 32 vCPUs (AMD EPYC, Intel Xeon 6975P-C).", "basin hopping on the learned potentials PET-MAD-XS and PET-MAD-S (1.6), 2 runs (61 atoms): 645 to 664 s each on 16 vCPUs (AMD EPYC).", "r²SCAN+rVV10 relaxations of a coverage's candidates in our DFT code, with other functionals' single points (61 atoms): 1,556 s on 32 vCPUs (Intel Xeon).", "relaxations with a learned potential, and not DFT (61 atoms): 1 s on one shared H100."]}